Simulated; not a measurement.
{"formula": "Li2PuF8", "space_group": "C2/m", "property": "magnetic ground state among collinear orders", "method": {"name": "r²SCAN", "program": "dft", "known_error": "On compounds of Ce, Yb and the actinides in our tests, it told rightly whether a magnet has a net moment or is an antiferromagnet in 29 of 41, and gave moments to 30 of 43 that have no magnetic order."}, "notes": ["The moments are spins alone, and a site's is that within a sphere whose radius is about 0.4 of its atom's shortest bond.", "A label such as F1 counts that element's sites, in the structure's order.", "The values with spin–orbit coupling rest on a further run, with no atom moved and the spins started along c. All the others leave it out. A small change in an actinide's spin doesn't show that the coupling matters little.", "A partly filled 5f shell has several states in r²SCAN, and a calculation can end in one that is up to 0.1 eV per atom above the lowest, with another gap and another ranking of the magnetic orders. An order of the 5f electrons can distort a crystal far more here than it really does: in our tests it strained a cubic one by 3.5%.", "The moments on plutonium are the spins alone, without the orbital moment, which opposes the spin and is usually as large or larger. The real moments on plutonium, and their order, may be quite different, or they may vanish.", "r²SCAN puts the filled 5f levels of plutonium too high and the empty ones too low, so the real gap may be much wider than r²SCAN's, as it was by 1.5 to 2 eV in our tests of three dioxides."], "caution": "Some of these results are doubtful; see the notes after them.", "structure": {"cell": {"a": 10.274, "b": 5.279, "c": 5.245, "beta": 107.4}, "sites": [["Li", "4i", 0.2268, 0, 0.6339], ["Pu", "2a", 0, 0, 0], ["F", "8j", 0.1144, 0.2253, 0.8247], ["F", "8j", 0.1374, 0.2277, 0.3038]], "relaxed_in": "r²SCAN", "starting_structure": "a guess, made by putting other elements into a structure that a learned potential had relaxed, and scaling its cell"}, "values": {"magnetic_order": "ferromagnetic", "kind_of_order_is_decided_in_this_method": false, "net_moment_μB_per_formula_unit": 2.0, "magnetisation_T": 0.17, "site_moments_μB": {"Pu": 1.98, "F1": -0.05}, "with_spin_orbit": {"sizes_of_spin_moments_μB": {"Pu": 1.83}, "net_spin_moment_μB_per_formula_unit": 1.89}, "without_it_on_the_same_k_points": {"sizes_of_spin_moments_μB": {"Pu": 1.98}, "net_spin_moment_μB_per_formula_unit": 2.0}, "list_of_orders_from_another_structure_or_filling": [{"order": "spins opposed in half of the Pu–Pu pairs at 5.15 Å and half at 6.19 Å", "energy_meV_per_magnetic_atom": -169}, {"order": "spins opposed in all of the Pu–Pu pairs at 5.15 Å and half at 6.19 Å", "energy_meV_per_magnetic_atom": -155}, {"order": "parallel spins", "energy_meV_per_magnetic_atom": 0}, {"order": "spins opposed in none of the Pu–Pu pairs at 5.15 Å and all at 6.19 Å", "energy_meV_per_magnetic_atom": 14.4}]}, "ground_state": {"method": "r²SCAN", "program": "dft", "energy_above_hull_meV_per_atom": 85}, "notes_on_the_results": {"notes": ["By their coarse meshes of k-points, the list's energies can be several meV off.", "The crystal's relaxation began in space group I4/mmm with 11 atoms in the primitive cell, and didn't keep that symmetry.", "The magnetic order is undecided, since the lowest states are too close to rank with confidence. One of them has opposed spins and no net moment, and the values are for another.", "This is the lowest state found from seven collinear starts. The list's distances and energies, per Pu, are from rougher runs with fewer k-points, on the structure to which parallel spins first relaxed. With the two compared states relaxed and with the full k-points, the best other state lies 0.2 meV per Pu higher. The gap depends on the order: in r²SCAN and on the same k-points, another state, with opposed spins and no net moment, has a gap that is 0.05 eV wider. The list leaves out the state without moments, which lies at +1443. In the list, the states at 0 and +14.4 are metals.", "Parallel spins gain 419 meV per Pu on leaving the crystal's symmetry, under which the electrons share a degenerate level's orbitals equally. That comes from filling some of those orbitals rather than others, together with the distortion, and mostly from the filling if the atoms hardly move.", "Spin–orbit coupling, which the search of orders leaves out, splits an f shell's levels by itself, so the real crystal may gain nothing by distorting.", "The list is from before parallel spins gained 419 meV per Pu, so its differences hold much of that gain, and aren't couplings of the spins."]}}